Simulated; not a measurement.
{"formula": "KLiSe", "space_group": "P4/nmm", "property": "lattice thermal conductivity", "of": {"temperature_K": 600}, "method": {"name": "the phonons' Boltzmann equation with three-phonon, four-phonon and isotope scattering, and wave-like tunnelling between branches, on forces from r²SCAN", "program": "The DFT code, phono3py 4.13 and FourPhonon 1.3, with our own scripts for the force constants", "known_error": "In our tests near 300 K, some in PBEsol, crystals that were too anharmonic for this method or had imaginary modes came out at 0.3 to 4 times the measured value."}, "notes": ["Wavevectors q are in the reciprocal axes of the conventional cell.", "The remaining notes are on the crystal's structure and ground state.", "The gap in r²SCAN is typically 20 to 30% too narrow, by our tests."], "caution": "Some of these results are doubtful; see the notes after them.", "structure": {"origin_choice": 2, "cell": {"a": 4.498, "c": 7.227}, "sites": [["K", "2c", 0.25, 0.25, 0.3387], ["Li", "2a", 0.75, 0.25, 0], ["Se", "2c", 0.25, 0.25, 0.8076]], "relaxed_in": "r²SCAN", "starting_structure": "a measured one from the Crystallography Open Database"}, "values": {"conductivity_W_per_m_K": null}, "ground_state": {"method": "r²SCAN", "program": "dft", "energy_above_hull_meV_per_atom": 0, "magnetic_order": "none"}, "notes_on_the_results": {"notes": ["The conductivity isn't settled, since in displacements as large as thermal motion's at 600 K the cubic forces are 31.0% of the harmonic ones, and we trust force constants of the lattice at rest only up to 30%. Its phonons' widths are on average 5.3% of their frequencies. The fitted force constants give no imaginary phonon.", "The solution itself came to 1.65 W/(m K), as a mean over directions. That and the figures below may be far off, and count as no values. In our tests, crystals that were too anharmonic mostly came out at 0.4 to 0.9 times their measured conductivities, but CuI at 4 times. The force constants were fitted to the forces in 108 randomly displaced supercells, with Born charges found by perturbation theory with r²SCAN.", "By direction, the solution came to 1.96 W/(m K) in the plane of a and b, and 1.03 along c.", "The heat capacity is 1.67 MJ/(m³ K). In displacements as large as classical thermal motion's, the cubic forces are 31% of the harmonic ones. The strongest bonds set that figure, which says little of a loosely held atom. Over all the modes, most of which carry little heat, the phonons' widths are on average 5.3% of their frequencies, and would be 2.8% without four-phonon scattering. Four-phonon collisions make 31% of the scattering of those that carry the heat.", "Half of the heat is carried by phonons below 66 cm⁻¹, and nine tenths below 122, in a spectrum that reaches 388 and whose widest gap runs from 163 to 257. Half is carried by free paths of over 6.7 nm, in modes that hold 3.9% of the heat capacity. Half is carried by phonons that are faster than 2.1 km/s, and half by those that live longer than 3.1 ps. These medians follow whichever modes still carry the heat, so more scattering can raise them.", "By frequency, in steps of 20 cm⁻¹ from zero, the shares of the heat are 9, 15, 19, 22, 14, 10, 6 and 1%, with 4% above 160. By branch, counted from the lowest at each wavevector, the first 6 carry 28, 23, 23, 3, 4 and 4%, and the other 12 together 16%.", "These are the 8 modes with the largest shares of the heat on this mesh of 2,025 wavevectors, each with its number of equivalent wavevectors, its frequency, speed and lifetime, and their joint share: branch 3 at q = (1/15, 0, 0), ×4, 21 cm⁻¹, 4.2 km/s, 21 ps, 2.5%; branch 1 at q = (1/15, 0, 0), ×4, 11 cm⁻¹, 2.3 km/s, 55 ps, 2.0%; branch 3 at q = (1/15, 0, 1/9), ×8, 28 cm⁻¹, 3.9 km/s, 10 ps, 1.9%; branch 3 at q = (2/15, 1/15, 1/9), ×16, 50 cm⁻¹, 3.9 km/s, 4.1 ps, 1.1%; branch 1 at q = (1/15, 0, 1/9), ×8, 16 cm⁻¹, 2.2 km/s, 19 ps, 1.1%; branch 2 at q = (1/15, 1/15, 1/9), ×8, 22 cm⁻¹, 2.6 km/s, 14 ps, 1.0%; branch 1 at q = (0, 0, 1/9), ×2, 11 cm⁻¹, 2.1 km/s, 61 ps, 1.0%; branch 2 at q = (0, 0, 1/9), ×2, 11 cm⁻¹, 2.1 km/s, 61 ps, 1.0%. The modes nearest Γ also stand for the longer waves that the mesh misses, so their shares, and those of the lowest frequencies, depend on the mesh. The four-phonon rates are sampled at random, so the lifetime and share of a mode that is scattered mostly that way can be far off.", "It would be 90% higher without four-phonon scattering, 1% higher with one isotope of each element, and 3% lower by relaxation times, which treat every collision as resisting the flow. The rise without four-phonon scattering is more than those collisions' share suggests, partly since it rests on modes with little other scattering, which are sampled coarsely. Tunnelling between modes gives 10% of it, or 0.17 W/(m K), which is left out of the shares of the heat above. Our own correction for the longest sound waves, which phono3py's mesh samples poorly, gives 6% of the conductivity. In grains of 100 nm, whose walls scatter every phonon, it is 1.47 W/(m K), or 89% as much. Of the heat in those grains, tunnelling aside, half is carried below 70 cm⁻¹ and nine tenths below 125, and the lowest three branches carry 71%. With the bulk crystal's tunnelling, the conductivity within such a grain is 1.76 W/(m K) along a, 1.76 along b and 0.90 along c. Tunnelling isn't calculated again for the mean values without four-phonon scattering, with one isotope of each element and in grains, but is held at 0.17 W/(m K).", "By the fitted force constants, the lowest optical mode at Γ is 92 cm⁻¹, moving the atoms mostly perpendicular to c, with 52% of its kinetic energy on Se and 48% on K; and the lowest mode of the waves that double the cell, at Z, is 36 cm⁻¹, moving the atoms mostly perpendicular to c, with 72% of its kinetic energy on Se and 22% on K. Under 40 cm⁻¹ the fit can be off by tens of cm⁻¹, and can hide a weak instability.", "At 600 K its phonons are strongly damped. Heat then also shifts their frequencies, which is left out, and can change the value by a third or more.", "A separate calculation of its harmonic spectrum, by frozen waves, found no imaginary mode at its own wavevectors.", "The remaining notes are on the crystal's structure and ground state.", "Learned potentials relaxed some other structures of this formula and put them higher, and DFT didn't calculate them, so one may still be lower."]}, "run_times": {"this_property": ["Drawing of randomly displaced supercells: 1 s on 4 vCPUs (AMD EPYC).", "r²SCAN single point, 108 runs: from 9 s (18 atoms, 12 k-points) to 35 s (30 atoms, 12 k-points) on 4 vCPUs, summing to 31 min.", "r²SCAN single point, 4 runs (30 atoms): from 12 s (16 k-points) to 16 s (3×3×3 k-mesh) on 16 vCPUs (AMD EPYC), summing to 55 s.", "r²SCAN DFPT permittivity and Born charges with their ground state (6 atoms, 64 k-points, further k-points of its own for the field's response): 16 s on 4 vCPUs (AMD EPYC).", "phono3py and FourPhonon, phonon Boltzmann transport with three-phonon scattering and randomly sampled four-phonon processes, after a fit of force constants to given forces (6 atoms, 2,025 three-phonon q-points): 3.8 min on 16 vCPUs (Intel Xeon).", "Together these used 3.4 vCPU-hours."]}}